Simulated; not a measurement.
{"material": "amorphous GeO₂", "defect": "H in place of O", "method": "These results are calculated by density functional theory, in the hybrid HSE06 unless a key names another functional. The film is modelled by 6 periodic cells, with no surface, which were chosen from 11 for a low energy and a wide gap. First the learned potential PET-MAD-S 1.6 quenched them from the melt at about 60 K/ps, with springs to keep hot anions from pairing. r²SCAN then aged each by keeping whichever of over 100 local disturbances lowered it, and r²SCAN+rVV10 relaxed it to zero stress. Plain r²SCAN then relaxed its atoms once more. Each site is a random O atom of a cell. The film only relaxes about the defect, and isn't melted or annealed with it, so an impurity that was there during growth may be bonded otherwise. Our plane-wave PAW DFT code relaxed each charge at fixed volume and spin, first in r²SCAN (500 eV) from distorted starts and from the neighbouring charges' structures, and then in HSE06 (450 eV) from the best of those, at the k-point (¼, ¼, ¼), with Γ too for the band edges. Spin–orbit coupling and zero-point motion are left out. Charged cells have Kumagai and Oba's correction, and vertical levels that of Gake et al., both in our own code, with the film's dielectric constants from perturbation theory in r²SCAN, at Γ in one to three of its cells.", "known_error": "In our tests, mostly on vacancies, H and main-group guests in oxides and nitrides, a site's thermodynamic level in HSE06 moved by 0.05 eV in VASP at the same structures (root mean square), by 0.2 in a cell four times as large, and by 0.2 with 60% more starts, which moved a mean of six sites by 0.1. Most hardly moved, and a few by 1 eV or more. Those starts moved HSE06's vertical levels by 0.4 eV, and formation energies in both HSE06 and r²SCAN by 0.2, apart from two sites in Si₃N₄. Where we compared them, HSE06's gaps of such cells lay from about 1.5 eV under measured ones (SiO₂ and AlN) to about 1 over (Nb₂O₅), so whether a level near an edge is in a real film's gap isn't settled.", "check_against_measurements": "In HSE06, eleven vertical levels in amorphous oxides were 0.9 eV from measured absorption, photoemission and detrapping energies (root mean square), which misses our bar of 0.6, though an absorption also has the attraction that these leave out. The error in a change was 1.2 eV, against 2.1 for predicting none. HSE06's thermodynamic levels in two silicate glasses failed against redox potentials in melts: under 80% of pairs were in order, and changes were worse than predicting none. A melt compensates each charge and these cells don't, and the errors follow the defect's charge, by about 1 eV for each unit.", "definitions": "A level is the Fermi level at which two relaxed charges are equal in energy, whatever barrier lies between them. A vertical level keeps the atoms of its first charge, and has no attraction between electron and hole. Each method's edges are its own highest filled and lowest empty levels of the same cell with nothing added. They can be tail states, and they and the film's own traps can lie on the miscoordinated atoms that a fast quench leaves. U is the level at which a charge gains an electron less that at which it loses one. It is given only at sites where every carrier is on or beside the defect, so its mean needn't be the difference of the mean levels. A carrier counts as spread if under about half of it lies in a sphere of 15 atoms' volume. So small a cell can't hold a shallow, hydrogen-like state. A state with no unpaired electron is spin-restricted. Each method has its own state of each charge, which is the lowest that it found, except that one with a spread carrier has to be 0.7 eV lower to count, and one with a carrier trapped elsewhere 0.5 eV. Charges that weren't tried can be lower, as the film itself can trap further carriers. A bond is any contact within 0.45 Å of the covalent radii's sum that no third atom bridges at over 80°. Formation energies have the Fermi level at the method's own valence edge, and exchange atoms with H₂ molecules and O₂ molecules. They leave out what the glass itself gained, where undoing the defect shows a gain. An atom's spin or share is that in its Voronoi cell.", "charges_tried": ["+1", "0", "−1"], "site": "4 of 6", "place_angstrom": [5.58, 4.02, 5.22], "bonds_of_the_O_that_was_there_in_r2scan": "Ge at 1.75, Ge at 1.75 Å", "the_host_cells_atoms_by_number_of_bonds_in_r2scan": {"Ge": {"4": 35, "5": 1}, "O": {"2": 71, "3": 1}}, "structure_before_relaxing_made_from_the_r2scan_host": {"lattice_angstrom": [[11.869, 0.055, -0.05], [0.055, 12.059, -0.165], [-0.05, -0.165, 12.231]], "positions_angstrom": {"Ge1": [2.55, 2.88, 2.69], "Ge2": [0.16, 8.13, 9.55], "Ge3": [2.22, 9.86, 6.77], "Ge4": [2.23, 8.12, 4.3], "Ge5": [9.19, 2.96, 6.04], "Ge6": [11.21, 7.44, 3.66], "Ge7": [11.16, 3.97, 8.07], "Ge8": [5.9, 1.23, 11.0], "Ge9": [8.82, 8.25, 9.52], "Ge10": [4.68, 5.85, 8.45], "Ge11": [6.89, 10.37, 10.67], "Ge12": [6.5, 4.24, 6.69], "Ge13": [1.86, 4.73, -0.04], "Ge14": [11.54, 9.73, 1.49], "Ge15": [11.7, 7.22, 0.14], "Ge16": [7.9, 3.45, 0.23], "Ge17": [6.11, 8.48, 0.77], "Ge18": [5.13, 2.55, 4.39], "Ge19": [2.1, 11.96, 1.6], "Ge20": [2.7, 9.53, 9.87], "Ge21": [6.92, 7.27, 6.94], "Ge22": [1.34, 5.29, 4.46], "Ge23": [8.05, 2.07, 3.3], "Ge24": [4.08, 11.91, 5.46], "Ge25": [1.48, 6.04, 7.77], "Ge26": [4.33, 10.14, 2.8], "Ge27": [8.66, 8.74, 4.87], "Ge28": [9.0, 0.45, 7.82], "Ge29": [9.6, 11.22, 3.54], "Ge30": [2.97, 0.39, 11.22], "Ge31": [4.07, 6.73, 11.26], "Ge32": [6.05, 11.85, 8.08], "Ge33": [10.84, 10.35, 6.32], "Ge34": [8.56, 6.64, -0.04], "Ge35": [0.94, 2.29, 9.94], "Ge36": [9.85, 2.2, 10.27], "O37": [4.37, 1.22, 11.84], "O38": [3.28, 5.21, 11.53], "O39": [9.49, 7.68, 3.72], "O40": [2.87, 8.48, 5.87], "O41": [5.21, 7.05, 7.27], "O42": [9.08, 0.69, 3.06], "O43": [11.48, 9.03, -0.09], "O44": [8.48, 9.67, 10.5], "O45": [2.34, 1.27, 9.86], "O46": [1.59, 5.37, 6.18], "O47": [4.82, 11.51, 6.96], "O48": [8.25, 10.3, 4.19], "O49": [10.06, 11.11, 7.69], "O50": [2.01, 1.22, 2.9], "O51": [0.86, 10.82, 2.06], "O52": [10.17, 6.46, 0.57], "O53": [7.54, 5.65, 6.63], "O54": [7.71, 5.16, 0.26], "O55": [5.86, 9.32, 11.59], "O56": [7.14, 8.13, 5.43], "O57": [6.97, 11.96, 11.39], "O58": [2.97, 5.57, 8.55], "O59": [11.41, 1.43, 10.43], "O60": [11.81, 8.03, 2.08], "O61": [10.42, 8.44, 8.9], "O62": [5.25, 6.39, 10.01], "O63": [7.65, 2.96, 6.9], "O64": [6.16, 10.44, 9.09], "O65": [4.88, 11.04, 4.17], "O66": [0.99, 5.97, 0.82], "O67": [6.55, 1.58, 4.04], "O68": [5.6, 1.16, 9.27], "O69": [3.53, 10.83, 10.68], "O70": [0.2, 6.82, 10.7], "O71": [10.42, 4.11, 6.49], "O72": [7.63, 2.86, 1.83], "O73": [0.49, 8.37, 4.62], "O74": [2.22, 3.44, 1.09], "O75": [8.57, 6.8, 10.47], "O76": [0.52, 10.03, 7.06], "O77": [4.27, 3.02, 2.95], "O78": [3.05, 8.03, 10.7], "O79": [4.06, 1.57, 5.38], "O80": [1.22, 7.71, 8.17], "O81": [4.9, 7.24, 0.55], "O82": [5.77, 9.34, 2.24], "O83": [9.91, 8.88, 6.08], "O84": [9.36, 2.65, 11.87], "O85": [0.59, 2.75, 8.27], "O86": [3.69, 11.22, 1.59], "O87": [1.74, 0.5, 0.17], "O88": [1.66, 3.67, 3.96], "O89": [2.48, 11.26, 5.71], "O90": [5.43, 4.32, 8.06], "O91": [10.85, 11.23, 4.78], "O92": [9.81, 1.43, 6.62], "O93": [7.74, 8.15, 8.17], "O94": [8.78, 1.07, 9.45], "O95": [2.99, 9.04, 3.05], "O96": [2.46, 6.46, 3.79], "O97": [8.94, 3.17, 4.34], "O98": [7.73, 7.87, 0.89], "O99": [10.05, 10.32, 2.1], "O100": [0.96, 9.63, 10.01], "O101": [9.92, 3.64, 9.26], "O102": [11.85, 5.51, 8.38], "O103": [7.47, 12.08, 7.09], "O104": [0.98, 3.76, 10.89], "O105": [3.17, 9.77, 8.22], "O106": [11.57, 5.76, 3.92], "O107": [6.6, 2.77, 11.36], "H108": [5.58, 4.02, 5.22]}}, "gap_in_hse06_ev": 5.14, "gap_in_r2scan_ev": 3.87, "levels": [{"charges": "+1/0", "above_valence_edge_in_hse06_ev": 3.81, "below_conduction_edge_in_hse06_ev": 1.32, "above_valence_edge_in_r2scan_ev": 2.85, "notes_on_hse06": ["Here the spin changes on the atoms beside the H, and hardly on the H itself."]}, {"charges": "0/−1", "above_valence_edge_in_hse06_ev": 3.7, "below_conduction_edge_in_hse06_ev": 1.44, "above_valence_edge_in_r2scan_ev": 2.82, "notes_on_hse06": ["Here the spin changes on the atoms beside the H, and hardly on the H itself."]}, {"charges": "+1/−1", "above_valence_edge_in_hse06_ev": 3.76, "below_conduction_edge_in_hse06_ev": 1.38, "above_valence_edge_in_r2scan_ev": 2.83}], "vertical_levels": [{"from_charge": "0", "to_charge": "+1", "above_valence_edge_in_hse06_ev": 1.14, "below_conduction_edge_in_hse06_ev": 3.99}, {"from_charge": "0", "to_charge": "−1", "above_valence_edge_in_hse06_ev": 5.15, "below_conduction_edge_in_hse06_ev": -0.02, "notes_on_hse06": ["Here it lies within the conduction band."]}, {"from_charge": "−1", "to_charge": "0", "above_valence_edge_in_hse06_ev": 2.37, "below_conduction_edge_in_hse06_ev": 2.77}], "u_by_charge_in_hse06_ev": {"0": -0.11}, "states_in_hse06": [{"charge": "+1", "unpaired_electrons": 0, "lowest_of_the_charges_tried_at_fermi_levels": "below 3.76 eV", "formation_energy_in_hse06_ev": 0.3, "formation_energy_in_r2scan_ev": 1.24, "correction_included_in_hse06_ev": 0.2, "bonds_of_the_added_H": "Ge at 1.51 Å", "unpaired_electrons_tried_in_either_method": [0], "starts": {"HSE06": 1, "r²SCAN": 12}, "largest_force_ev_per_angstrom": 0.037, "relaxed_positions_of_atoms_that_moved_over_0.15_angstrom": {"Ge2": [0.29, 8.02, 9.69], "Ge3": [2.11, 9.95, 6.7], "Ge5": [9.31, 3.31, 6.04], "Ge7": [11.4, 3.95, 8.12], "Ge9": [9.02, 8.36, 9.65], "Ge10": [4.67, 6.72, 8.42], "Ge11": [7.04, 10.44, 10.66], "Ge12": [6.65, 4.89, 5.91], "Ge20": [2.88, 9.44, 9.77], "Ge21": [6.81, 7.81, 7.17], "Ge23": [8.13, 2.23, 3.35], "Ge25": [1.63, 6.12, 7.63], "Ge28": [8.92, 0.71, 7.81], "Ge30": [2.99, 0.2, 11.22], "Ge31": [4.23, 6.53, 11.12], "Ge33": [10.76, 10.54, 6.29], "Ge35": [0.94, 2.09, 9.98], "O38": [3.12, 5.26, 11.34], "O41": [5.26, 8.27, 7.82], "O43": [11.3, 8.92, -0.14], "O44": [8.64, 9.78, 10.59], "O45": [2.31, 1.03, 9.86], "O46": [1.19, 5.6, 6.06], "O47": [4.94, 11.36, 6.94], "O49": [9.9, 11.31, 7.59], "O50": [1.87, 1.24, 2.8], "O53": [6.19, 6.08, 7.2], "O54": [7.59, 5.2, 0.13], "O55": [6.01, 9.28, 11.44], "O58": [3.36, 5.83, 7.77], "O61": [10.62, 8.55, 9.04], "O62": [5.37, 6.02, 9.88], "O63": [7.81, 3.87, 6.72], "O64": [6.54, 10.56, 9.0], "O67": [6.69, 1.9, 4.28], "O68": [5.45, 1.12, 9.37], "O69": [3.68, 10.66, 10.71], "O70": [0.18, 6.68, 10.79], "O71": [10.65, 4.28, 6.57], "O72": [7.67, 3.05, 1.91], "O74": [2.45, 3.54, 1.13], "O75": [8.65, 6.91, 10.53], "O76": [0.44, 10.18, 7.02], "O77": [4.29, 2.85, 3.02], "O78": [3.62, 7.8, 9.93], "O81": [4.86, 7.3, 0.39], "O85": [0.61, 2.52, 8.31], "O87": [1.71, 0.33, 0.11], "O90": [5.2, 4.03, 5.49], "O91": [10.75, 11.39, 4.74], "O92": [9.72, 1.75, 6.68], "O93": [8.14, 8.15, 8.15], "O94": [8.74, 1.27, 9.45], "O97": [9.17, 3.28, 4.3], "O100": [1.26, 9.31, 10.37], "O101": [10.12, 3.73, 9.31], "O102": [12.4, 5.28, 8.57], "O103": [7.36, 12.53, 7.07], "O104": [1.04, 3.52, 10.98], "O105": [2.99, 10.06, 8.18], "O106": [11.6, 5.72, 3.69], "O107": [6.49, 2.75, 11.49], "H108": [7.23, 5.67, 4.76]}}, {"charge": "0", "unpaired_electrons": 1, "carriers": "on or beside the defect", "formation_energy_in_hse06_ev": 4.11, "formation_energy_in_r2scan_ev": 4.08, "bonds_of_the_added_H": "Ge at 1.53 Å", "atoms_with_most_spin": [{"atom": "Ge12", "spin": 0.47, "from_the_added_atom_angstrom": 2.4, "bonds": "O at 1.75, O at 1.77, O at 1.78 Å"}, {"atom": "O53", "spin": 0.13, "from_the_added_atom_angstrom": 4.0, "bonds": "Ge at 1.75, Ge at 1.78 Å"}, {"atom": "O90", "spin": 0.11, "from_the_added_atom_angstrom": 3.0, "bonds": "Ge at 1.75, Ge at 1.77 Å"}, {"atom": "O63", "spin": 0.1, "from_the_added_atom_angstrom": 3.2, "bonds": "Ge at 1.75, Ge at 1.75 Å"}], "other_minima": [{"uncorrected_energy_over_this_in_hse06_ev": -0.43, "unpaired_electrons": 1, "carriers": "some trapped elsewhere in the film"}], "unpaired_electrons_tried_in_either_method": [1], "starts": {"HSE06": 2, "r²SCAN": 20}, "largest_force_ev_per_angstrom": 0.019, "relaxed_positions_of_atoms_that_moved_over_0.15_angstrom": {"Ge1": [2.39, 2.81, 2.62], "Ge8": [5.78, 1.36, 11.15], "Ge9": [8.82, 8.53, 9.58], "Ge11": [6.9, 10.57, 10.75], "Ge12": [6.73, 4.58, 6.73], "Ge16": [7.82, 3.58, 0.23], "Ge18": [5.01, 2.44, 4.18], "Ge19": [2.06, 11.88, 1.73], "Ge21": [7.01, 7.49, 7.14], "Ge26": [4.42, 10.14, 2.98], "Ge32": [5.98, 12.09, 8.19], "O37": [4.24, 1.19, 11.93], "O38": [3.35, 5.22, 11.69], "O41": [5.3, 7.21, 7.38], "O44": [8.52, 9.94, 10.57], "O47": [4.63, 11.91, 7.16], "O49": [9.92, 11.09, 7.61], "O50": [1.68, 1.23, 2.85], "O51": [0.97, 10.59, 2.14], "O53": [7.79, 5.92, 7.24], "O54": [7.64, 5.29, 0.15], "O57": [6.92, 12.14, 11.52], "O59": [11.38, 1.55, 10.55], "O61": [10.42, 8.6, 8.94], "O63": [7.73, 3.16, 6.92], "O64": [6.14, 10.69, 9.2], "O65": [5.0, 10.81, 4.47], "O67": [6.49, 1.56, 3.84], "O68": [5.61, 1.38, 9.41], "O72": [7.77, 3.07, 1.88], "O74": [1.97, 3.42, 1.06], "O75": [8.49, 7.06, 10.46], "O77": [4.13, 2.8, 2.7], "O79": [3.93, 1.4, 5.08], "O84": [9.22, 2.75, 11.78], "O86": [3.72, 11.37, 1.95], "O87": [1.71, 0.27, 0.24], "O90": [5.43, 4.43, 7.91], "O93": [7.73, 8.6, 8.23], "O95": [3.15, 8.95, 3.11], "O103": [7.35, 12.25, 7.13], "O104": [1.13, 3.82, 10.75], "O107": [6.37, 2.91, 11.61], "H108": [5.32, 3.72, 4.95]}}, {"charge": "−1", "unpaired_electrons": 0, "carriers": "on or beside the defect", "lowest_of_the_charges_tried_at_fermi_levels": "above 3.76 eV", "formation_energy_in_hse06_ev": 7.81, "formation_energy_in_r2scan_ev": 6.9, "correction_included_in_hse06_ev": 0.32, "bonds_of_the_added_H": "Ge at 1.51 Å", "other_minima": [{"uncorrected_energy_over_this_in_hse06_ev": -0.3, "unpaired_electrons": 0, "carriers": "some trapped elsewhere in the film"}], "unpaired_electrons_tried_in_either_method": [0, 2], "starts": {"HSE06": 2, "r²SCAN": 22}, "largest_force_ev_per_angstrom": 0.02, "relaxed_positions_of_atoms_that_moved_over_0.15_angstrom": {"Ge8": [5.77, 1.36, 11.16], "Ge9": [8.85, 8.56, 9.6], "Ge10": [4.71, 5.96, 8.34], "Ge11": [6.89, 10.58, 10.75], "Ge12": [6.74, 4.7, 6.54], "Ge18": [5.09, 2.66, 4.53], "Ge19": [2.11, 11.86, 1.75], "Ge21": [7.02, 7.54, 7.18], "Ge26": [4.42, 10.07, 2.99], "Ge32": [5.94, 12.11, 8.18], "O37": [4.22, 1.19, 11.94], "O40": [2.74, 8.3, 5.93], "O41": [5.29, 7.35, 7.41], "O44": [8.52, 9.96, 10.6], "O45": [2.23, 1.15, 9.95], "O47": [4.62, 11.9, 7.13], "O49": [9.91, 11.12, 7.6], "O50": [1.78, 1.23, 2.84], "O51": [0.99, 10.6, 2.18], "O53": [7.72, 5.96, 7.35], "O54": [7.66, 5.29, 0.09], "O57": [6.9, 12.14, 11.53], "O58": [3.0, 5.75, 8.51], "O61": [10.45, 8.66, 8.98], "O62": [5.29, 6.21, 9.97], "O63": [7.71, 3.28, 6.81], "O64": [6.14, 10.7, 9.19], "O65": [4.99, 10.68, 4.51], "O67": [6.48, 1.55, 3.84], "O68": [5.58, 1.38, 9.42], "O72": [7.85, 3.12, 1.9], "O74": [2.06, 3.41, 1.12], "O75": [8.52, 7.08, 10.45], "O78": [3.18, 7.97, 10.64], "O79": [3.89, 1.31, 4.94], "O84": [9.22, 2.73, 11.78], "O86": [3.74, 11.27, 1.92], "O87": [1.72, 0.19, 0.25], "O89": [2.52, 11.06, 5.67], "O90": [5.32, 4.53, 7.56], "O93": [7.76, 8.67, 8.25], "O95": [3.14, 8.88, 3.11], "O103": [7.33, 12.28, 7.13], "O107": [6.36, 2.9, 11.63], "H108": [6.55, 5.2, 5.13]}}]}